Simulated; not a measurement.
{"formula": "C14H8Mn2N12W", "space_group": "P-1", "property": "band gap and magnetic moments under pressure", "method": {"name": "r²SCAN+rVV10, from cells of slightly less and more volume with the shape and atoms relaxed, at 0 K", "program": "dft", "known_error": "In our tests of r²SCAN on nine mostly stiff crystals without moments, the gap's dE/d ln V was on average 1.0 eV from the measured one and its dE/dP 7 meV per GPa, though a soft crystal's error per GPa can be many times that, and those tests say nothing of a magnet's slopes."}, "notes": ["The slopes leave out spin–orbit coupling, which can change them.", "The remaining notes are on the crystal's structure and ground state.", "Without a U, the gap in r²SCAN+rVV10 of a compound with moments on an open d shell can be several times too narrow.", "r²SCAN+rVV10 can choose the wrong magnetic order, or give one to a crystal that really has none."], "caution": "The crystal's structure or ground state is in some doubt; see the notes after the results.", "values": {"gap_slope_with_pressure_meV_per_GPa": -170, "gap_slope_with_log_volume_eV": 3.37, "least_direct_gap_slope_with_log_volume_eV": 3.66, "log_moment_slope_with_log_volume": -0.01, "hydrostatic_bulk_modulus_GPa": 19.8}, "structure": {"cell": {"a": 9.721, "b": 9.786, "c": 10.752, "alpha": 95.15, "beta": 104.42, "gamma": 102.39}, "sites": [["Mn", "2i", 0.1142, 0.2339, 0.4719], ["Mn", "2i", 0.347, 0.7161, 0.1969], ["W", "2i", 0.4263, 0.7346, 0.7127], ["C", "2i", 0.0128, 0.6204, 0.1958], ["C", "2i", 0.0317, 0.6819, 0.0111], ["C", "2i", 0.0587, 0.9697, 0.2492], ["C", "2i", 0.0708, 0.9334, 0.3707], ["C", "2i", 0.1265, 0.3987, 0.8813], ["C", "2i", 0.1604, 0.1207, 0.7312], ["C", "2i", 0.2102, 0.7725, 0.6766], ["C", "2i", 0.2738, 0.5369, 0.6325], ["C", "2i", 0.3723, 0.7267, 0.8944], ["C", "2i", 0.3765, 0.1665, 0.1362], ["C", "2i", 0.3565, 0.7326, 0.5063], ["C", "2i", 0.3984, 0.2506, 0.3732], ["C", "2i", 0.4789, 0.4373, 0.2315], ["C", "2i", 0.4694, 0.9603, 0.7233], ["N", "2i", 0.0676, 0.1232, 0.6182], ["N", "2i", 0.0877, 0.0649, 0.8126], ["N", "2i", 0.0896, 0.7816, 0.6485], ["N", "2i", 0.111, 0.6705, 0.1275], ["N", "2i", 0.1119, 0.3592, 0.9974], ["N", "2i", 0.1865, 0.4327, 0.582], ["N", "2i", 0.2663, 0.1093, 0.0611], ["N", "2i", 0.2969, 0.2395, 0.4137], ["N", "2i", 0.3524, 0.7259, 0.9966], ["N", "2i", 0.3228, 0.7253, 0.3939], ["N", "2i", 0.4262, 0.531, 0.2054], ["N", "2i", 0.4964, 0.9166, 0.2615], ["H", "2i", 0.049, 0.6026, 0.2948], ["H", "2i", 0.0745, 0.7172, 0.933], ["H", "2i", 0.1399, 0.0143, 0.2022], ["H", "2i", 0.1389, 0.0604, 0.9079], ["H", "2i", 0.1682, 0.9389, 0.4474], ["H", "2i", 0.1956, 0.3598, 0.0752], ["H", "2i", 0.2321, 0.4369, 0.8653], ["H", "2i", 0.2782, 0.1555, 0.7555]], "relaxed_in": "r²SCAN+rVV10", "starting_structure": "a measured one from the Crystallography Open Database"}, "ground_state": {"method": "r²SCAN+rVV10", "program": "dft", "energy_above_hull_meV_per_atom": 292, "band_gap_eV": 2.11, "band_gap_with_spin_orbit_eV": 2.11, "magnetic_order": "antiferromagnetic"}, "notes_on_the_results": {"notes": ["With 2% less and more volume (steps of 0.02 in ln V), and the shape and atoms relaxed, in the same magnetic order, the pressure changes by +0.39 and −0.40 GPa, which is a bulk modulus of 19.8 GPa. Each 1% of volume changes a by 0.19%, b by 0.52% and c by 0.28%, and the angles too.", "The r²SCAN+rVV10 gap changes by −71 meV when squeezed and by +64 meV when stretched, so dE/d ln V is 3.37 eV and dE/dP is −170.1 meV per GPa.", "The least direct gap changes by −71 meV when squeezed and by +76 meV when stretched, so its dE/d ln V is 3.66 eV and its dE/dP is −184.7 meV per GPa.", "The integral of the spin density's size, which is 0.27 μB per atom, changes by +0.02% when squeezed and by −0.01% when stretched, so d ln m/d ln V is −0.01.", "The remaining notes are on the crystal's structure and ground state.", "The crystal's relaxation moved far from the starting structure."]}, "run_times": {"this_property": ["r²SCAN+rVV10 relaxation in a fixed cell, 11 runs (74 atoms, 48 k-points, spin-polarised): from 5.6 min (6 steps) to 12 min (8 steps) on 16 vCPUs (Intel Xeon), summing to 97 min.", "r²SCAN+rVV10 single point with band energies, 3 runs (74 atoms, 48 k-points, spin-polarised): from 3.8 min (bands at 72 k-points) to 4.5 min (bands at 71 k-points) on 16 vCPUs (Intel Xeon), summing to 13 min.", "Together these used 29 vCPU-hours."]}}